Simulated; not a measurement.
{"formula": "BaZrF6", "space_group": "Cmme", "property": "point defect", "of": {"defect": "Ba vacancy"}, "method": {"name": "r²SCAN supercell at one k-point, searched from several starting structures in PBEsol, corrected for its size, and set against HSE06's band edges", "program": "VASP 6.6.1, with our DFT code for the band edges and the permittivity, and pydefect 0.10.1 for the correction"}, "notes": ["Charges from +2 to −2 were calculated, in a supercell of 96 atoms whose images lie 10.9 Å apart. There, at one mean-value k-point, away from Γ, VASP relaxed 39 defect structures with PBEsol, and then, with r²SCAN, the best at each charge that the defect held. A relaxation stops, often at its first step in the second functional, once it is predicted to gain under 4 meV more in the first or 8 meV in the second, and that gain is counted. One that runs out of steps may have up to 50 meV left. The size correction (after Kumagai and Oba) uses a static permittivity of 8.8 to 13.8 by axis.", "Each charge's spin was chosen at a k-point that splits degenerate levels, and in PBEsol unless another came close there, so a higher one may be the true one. Only the nearest neighbours are listed, so longer bonds may be left out.", "The remaining notes are on the crystal's structure and ground state.", "A real form can lie above another if it is made at high pressure or temperature. DFT can also misrank two forms, as r²SCAN puts rutile above anatase, and hcp Co above bcc.", "The gap of a halide in r²SCAN is typically 25 to 35% too narrow, by our tests."], "caution": "Some of these results are doubtful; see the notes after them.", "values": {"stable_charges": null, "transition_levels": null, "formation_energy_with_fermi_level_at_valence_band_top_eV": null, "formation_energy_with_fermi_level_in_mid_gap_eV": null}, "structure": {"cell": {"a": 7.626, "b": 11.514, "c": 5.464}, "sites": [["Ba", "4g", 0, 0.25, 0.4377], ["Zr", "4a", 0.25, 0, 0], ["F", "8m", 0, 0.0658, 0.1586], ["F", "16o", 0.1924, 0.1265, 0.7518]], "relaxed_in": "r²SCAN", "starting_structure": "a measured one from the Crystallography Open Database"}, "ground_state": {"method": "r²SCAN", "program": "our DFT code", "energy_above_hull_meV_per_atom": 9, "magnetic_order": "none"}, "notes_on_the_results": {"notes": ["The band edges are HSE06's, by our DFT code, 8.7 eV apart. Aligned by the mean electrostatic potential, HSE06's valence-band top lies 1.04 eV below r²SCAN's, and its conduction-band bottom 0.49 eV above r²SCAN's, whose gap is 7.18 eV with the supercell's settings. Unless it is said below, a deep level stays put while those edges move, so its depth changes by that edge's shift.", "The defect's levels aren't settled, since at a charge of 0 a run didn't finish or didn't settle.", "The study goes on without counting those runs of the defect, so none of the numbers below is settled. As the Fermi level rises through the gap, the defect's charge goes from +2 to +1, then −1, then −2. (+2/+1) lies 0.87 eV above the valence-band top and 7.84 eV below the conduction-band bottom. (+1/−1) isn't settled: it comes out 1.05 eV above the valence-band top and 7.66 eV below the conduction-band bottom, but would move towards the trapped hole's level by as much as that one is too deep, divided by its change of charge. The crossing (+1/−2) doesn't depend on that, and lies 1.73 eV above the valence-band top. (−1/−2) lies 3.07 eV above the valence-band top and 5.65 eV below the conduction-band bottom: its hole traps itself on a pair of F that were 2.50 Å apart. That comes from the closed shell's own orbital, counted from the band edge, which avoids the self-interaction that spreads such a carrier. This level moves with that edge, so HSE06's shift is no part of its depth.", "At a charge of −2, its 10 nearest F (at first 2.61 to 2.93 Å away) move about 0.1 Å outwards. At a charge of +1, with one unpaired electron and 87% of the atoms' spin on two F, one F atom nearby moves 4.2 Å, into the empty site, and then has 2 F at 1.63 to 1.78 Å. At a charge of +2, with four unpaired electrons and 90% of the atoms' spin on eight F, its 10 nearest F (at first 2.61 to 2.93 Å away) move by up to 0.2 Å outwards and 0.3 Å inwards. At a charge of −1 the defect has the trapped hole. It is shared by two F, which close from 2.50 to 1.96 Å and hold 68% and 29% of its orbital.", "Formation energy, not settled: −1.46 eV with the Fermi level in mid-gap (1.21 eV at the valence-band top and −10.18 eV at the conduction-band bottom), under the conditions of growth that favour the defect most, with a chemical potential, counted from the element at 0 K, of −10.91 eV for Ba, in equilibrium with F₂ gas at 1000 K and 1 bar and solid ZrF₄ from the Materials Project. Under the conditions that favour it least, it costs 7.97 eV more. Where the energy is below zero, the defect would form until it had moved the Fermi level.", "At a charge of −1 the defect can capture an electron from the conduction-band bottom, which frees 5.65 eV. Its luminescence isn't settled, since its levels aren't, so these numbers are only for information. The atoms then move, by 12.0 amu^½ Å in mass-weighted distance, and give 3.11 eV to phonons, so the emission peaks at 2.54 eV. Of that relaxation, 0.56 eV is the correction for the cell's size, mostly for the ions' polarisation beyond it. The motion and its forces are only those within the cell. By the forces that set off that motion, the phonons' mean energy is 46 meV, and so the Huang–Rhys factor is 67. That makes the band 0.89 eV wide at half its height in the cold, and 1.06 eV at 300 K. The two states' parabolas cross 0.52 eV up, which is the classical barrier to capture without light. Any error in HSE06's gap passes into these energies.", "At a charge of 0 at least one starting structure didn't settle, or rearranged the whole cell, and is left out. At a charge of 0 or above, the vacancy's holes can bond the anions around it in many ways. So further starting structures brought those anions together, or moved one towards the empty site. The most promising new structures, if any, were also relaxed in r²SCAN, and count where it finds them clearly lower. A still lower one isn't ruled out.", "The remaining notes are on the crystal's structure and ground state.", "The crystal lies 9 meV per atom above another structure of this formula, a measured one (COD 2106543) in space group P2_1/c."], "on_the_method": {"known_error": "This sort of defect wasn't checked systematically, but donors' levels deeper than 0.1 eV were 0.4 eV from measured ones on average, and anion vacancies' 0.6 eV; formation energies were 0.5 eV off for Schottky and Frenkel pairs, nearly all in halides, and a like calculation of neutral oxygen vacancies was 0.8 eV off."}}, "run_times": {"this_property": ["Our DFT code, r²SCAN single point (16 atoms, 48 k-points): 11 s on 4 vCPUs (AMD EPYC).", "Our DFT code, HSE06 single point with band energies (16 atoms, 36 k-points, bands at 3 k-points): 67 s on 16 vCPUs (AMD EPYC).", "Our DFT code, r²SCAN single point with band energies (16 atoms, 90 k-points, bands at 4 k-points): 16 s on 4 vCPUs (AMD EPYC).", "Our DFT code, r²SCAN DFPT Γ-point phonons, permittivity and Born charges with their ground state (16 atoms, 48 k-points, further k-points of its own for the field's response): 29 s on 16 vCPUs (AMD EPYC).", "pydefect, finite-size charge corrections, 41 runs: 2 to 5 s each on 4 vCPUs (AMD EPYC), summing to 2.2 min.", "Its runs, timed or not, include those on the perfect crystal, and any on an element, but not those behind its hull of competing phases."]}}